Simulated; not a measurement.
{"formula": "LiSrYSe3", "space_group": "C2/m", "property": "relaxed structure and formation energy", "method": {"name": "r²SCAN+rVV10", "program": "dft"}, "notes": ["A learned potential took the relaxation's first steps, and DFT finished it. No distortion of lower symmetry was looked for, except any that an order of spins or orbitals brings, so the crystal may be unstable against one.", "The hull is built from a list of measured and predicted phases of these elements, in the same method. Most of those were relaxed by a learned potential and then loosely by DFT, which in a few left the potential's cell as it was.", "In our tests the cohesive energies of 22 transition metals missed by 0.4 eV per atom on average, and a compound carries its elements' errors in proportion.", "A label such as Se1 counts that element's sites, in the structure's order.", "Our list of phases has no other structure of this formula, so none was compared.", "The gap in r²SCAN+rVV10 is typically 20 to 30% too narrow, by our tests."], "structure": {"cell": {"a": 17.644, "b": 4.109, "c": 8.617, "beta": 104.2}, "sites": [["Li", "4i", 0.0035, 0, 0.7009], ["Sr", "4i", 0.3662, 0, 0.9346], ["Y", "4i", 0.3341, 0, 0.4122], ["Se", "2a", 0, 0, 0], ["Se", "2d", 0, 0.5, 0.5], ["Se", "4i", 0.1672, 0, 0.3569], ["Se", "4i", 0.176, 0, 0.8177]], "relaxed_in": "r²SCAN+rVV10", "before_relaxation": {"source": "a calculated one from the Open Quantum Materials Database", "space_group": "C2/m", "cell": {"a": 17.739, "b": 4.136, "c": 8.664, "beta": 104.25}, "sites": [["Li", "4i", 0.006, 0, 0.7009], ["Sr", "4i", 0.3666, 0, 0.9356], ["Y", "4i", 0.3341, 0, 0.4136], ["Se", "2a", 0, 0, 0], ["Se", "2d", 0, 0.5, 0.5], ["Se", "4i", 0.1669, 0, 0.3555], ["Se", "4i", 0.1756, 0, 0.8167]]}}, "values": {"formation_energy_eV_per_atom": -2.092, "energy_above_hull_meV_per_atom": 13, "cohesive_energy_eV_per_atom": 4.76, "band_gap_eV": 1.68, "gap_is_direct": false, "least_direct_gap_eV": 1.91, "density_g_per_cm3": 4.61, "volume_Å3_per_atom": 25.23, "magnetic_order": "none", "dimensions_of_bonding": 3, "is_polar": false, "nearest_neighbours_Å": {"Li–Se": 2.59, "Y–Se": 2.83, "Sr–Se": 3.08}, "neighbours": {"Li": "5 Se at 2.59 to 2.96 Å [distorted LiSe₅ trigonal bipyramid]", "Sr": "7 Se at 3.08 to 3.26 Å", "Y": "6 Se at 2.83 to 2.87 Å [YSe₆ octahedron, angles 86 to 94°]", "Se1": "2 Li at 2.59 Å (180° apart) and 4 Sr at 3.08 Å", "Se2": "4 Li at 2.68 Å and 2 Y at 2.84 Å", "Se3": "3 Y (2 at 2.86 and 1 at 2.87 Å), 1 Li at 2.93 Å and 2 Sr at 3.19 Å", "Se4": "2 Y at 2.83 Å, 1 Li at 2.96 Å and 3 Sr (2 at 3.18 and 1 at 3.26 Å)"}, "shortest_distances_of_other_pairs_Å": {"Li–Li": 3.43, "Li–Y": 3.84, "Li–Sr": 3.98}, "lowest_mixture_of_other_formulas": [{"formula": "LiYSe2", "space_group": "R-3m", "share_of_atoms": 0.667, "formation_energy_eV_per_atom": -1.964, "structure_is_from": "the Materials Project"}, {"formula": "SrSe", "space_group": "Fm-3m", "share_of_atoms": 0.333, "formation_energy_eV_per_atom": -2.388, "structure_is_from": "the Materials Project"}], "energy_above_that_mixture_meV_per_atom": 13}, "notes_on_the_results": {"notes": ["Through its 5 Se, Li shares edges with 1 Li, 4 Sr and 4 Y, and corners with 5 Li (Li–Se–Li 100 to 180°), 1 Sr and 1 Y. Through its 7 Se, Sr shares faces with 2 Sr, edges with 4 Li, 3 Sr and 4 Y, and corners with 1 Li, 2 Sr and 4 Y. Through its 6 Se, Y shares edges with 4 Li, 4 Sr and 4 Y, and corners with 1 Li, 4 Sr and 1 Y (Y–Se–Y 180°).", "The formation energy is relative to bcc Li, fcc Sr (ferromagnetic in r²SCAN+rVV10, unlike the real metal; the moments lower that metal by about 8 meV per Sr atom), hcp Y (ferromagnetic in r²SCAN+rVV10, unlike the real metal; the moments lower that metal by about 40 meV per Y atom) and trigonal Se.", "No moments survive from a start with parallel spins.", "The band gap is indirect, from Γ to the zone-boundary point k = (1, 0, 0). The least direct gap lies at the zone-boundary point k = (1, 0, 0). Here k is in the reciprocal axes of the conventional cell."], "on_the_method": {"known_error": "On compounds with a large volume per atom in our tests, it missed measured formation enthalpies by 0.06 eV per atom and volumes by 1.7% on average. Its competing phases and elements may have used any of our builds. Put on one zero, their energies agreed within 0.13 meV per atom in nine of ten, but about one magnetic run in fifty ended in another state."}}, "run_times": {"relaxation_and_ground_state": ["The learned potential PET-MAD, first guess at the structure, which DFT may not use (12 atoms): 12 s on 4 vCPUs (AMD EPYC).", "r²SCAN+rVV10 single point (12 atoms, 36 k-points, spin-polarised): 28 s on 4 vCPUs (Intel Xeon).", "r²SCAN+rVV10 single point (12 atoms, 135 k-points): 6 s on 16 vCPUs (AMD EPYC).", "r²SCAN+rVV10 relaxation (12 atoms, 36 k-points, 6 steps): 11 s on 16 vCPUs (Intel Xeon).", "r²SCAN+rVV10 single point with band energies (12 atoms, 36 k-points, bands at 65 k-points): 6 s on 16 vCPUs (AMD EPYC).", "r²SCAN+rVV10 single point with band energies (12 atoms, 36 k-points, bands at 10 k-points): 22 s on 4 vCPUs (Intel Xeon).", "Together these used 10 vCPU-minutes."]}}